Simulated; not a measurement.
{"property": "binding energies and charge levels of a defect pair", "host": "crystalline InGaZnO₄, with Ga and Zn ordered in rows", "formula": "InGaZnO4", "space_group": "P2/m", "defect": "Ga on a site of Zn next to N on a site of O", "symbol": "Ga_Zn–N_O", "method": "The defects' values and the gaps are calculated by DFT, and not measured. The main ones are the hybrid HSE06's, with PBE0's and r²SCAN's beside them where those were obtained. The program is the DFT code, a plane-wave PAW code, at 420 eV, with one mean-value k-point in each supercell. In every functional the cell is held at r²SCAN's lattice, and the host's sites and the distances between them are r²SCAN's. At each charge r²SCAN relaxed many starts in the small cell (sites, bonds made or broken, spins and random moves), and the best of those in the main cell. HSE06 then relaxed the best few at the charges that might be stable, with further starts where a carrier might settle on one atom. PBE0, whose gap is wider, relaxed HSE06's lowest states again. Charged cells have Kumagai and Oba's correction (Phys. Rev. B 89, 195205), by our own code, with the static permittivity. Band edges are the perfect crystal's in the same functional, a hybrid's from a coarse mesh plus r²SCAN's change to a fine one, and they aren't shifted to the measured gap. As a check of the size, r²SCAN's lowest structures were relaxed again in the large cell. There is no spin–orbit coupling, dispersion term or vibrational energy. Each run's spin is collinear and fixed. Open shells with no net spin were tried only on dangling bonds in a covalent crystal, or where some moments had turned over by themselves. Holes on separate anions were mostly tried only with parallel spins, so their net spin is undecided.", "known_error": "Against 60 measured levels of pairs, most of them in Si and none a deep one in an oxide, this method's HSE06 missed by 0.09 eV on average and by at most 0.42, so close levels or spins may be in the wrong order, and 14 of the 60 came out metastable or at or beyond a band's edge. Against 18 measured binding energies HSE06 missed by 0.21 eV on average and by at most 0.74, nearly always binding too strongly. Other functionals' values weren't checked against measurements. Levels in wide-gap oxides and nitrides are probably less sure, since they move with the share of exact exchange. The large cell moved about 95% of r²SCAN's levels and bindings by 0.09 eV or less, though it tends to move a layered host's further. Searching 61 defects again, with three times the random moves, found a lower state in HSE06 for 5 of them, by 0.2 to 0.5 eV, and at 7 of 183 stable charges.", "definitions": "The two parts are nearest neighbours of their kinds of site, and an interstitial lies beside its partner or on an atom beside it. A binding energy is the separate parts' energy less the pair's, so it's positive where they attract. At a fixed charge the parts share it in the cheapest way that their counted states allow, which may leave a hole (h⁺) or an electron (e⁻) to the crystal. At a given Fermi level each has its own stable charge, and electrons come and go at that level. A neutral defect is the lowest of its neutral state and its charged ones with their carriers given to the crystal, at the band's edge or self-trapped. Each charge has the lowest sites, shape and spin that were found for it, so a level may join states on unlike sites. Levels are thermodynamic. Stable charges, structures and unlabelled values are HSE06's. A level at or just beyond an edge is of a localised state, and may lie inside the real gap, above all where HSE06's is too narrow. Another functional's values are for the same charges, from its own valence band, and may lie outside its own gap. They're left out where no such state was obtained in it, or its lowest isn't counted. A state isn't counted if a carrier has over 30% of its weight spread on the far half of the atoms, so shallow, hydrogen-like levels are missing, and such a donor or acceptor shows as charged across the gap. Nor is one in which the host breaks down at an extreme charge, by joining its anions with more holes than the parts bring or by further atoms leaving their sites, though most that have a milder charge's shape do count, as do most pairs with v_O at +2. Such states weren't searched in full. A state's energy is its cell's less the perfect cell's, with its electrons exchanged at the valence band's top and no reservoir for its atoms. Its nearest atoms are in Å from its middle. An atom's moment is the spin in its share of the cell, which can be a neighbour's dangling bond's. A small v is a vacancy.", "notes_with_values_in_HSE06_unless_they_name_another_method": ["Some of these results are doubtful; see the notes after them."], "band_gap_eV": {"HSE06": 2.98, "PBE0": 3.68, "r2SCAN": 1.78}, "binding_energies": {"at_fixed_charge": [{"reaction": "Ga_Zn(+1) + N_O(+3) → Ga_Zn–N_O(+4)", "binding_eV": {"HSE06": -1.26, "PBE0": -1.27, "r2SCAN": -1.33, "r2SCAN_in_the_large_cell": -1.51}}, {"reaction": "Ga_Zn(+1) + N_O(0) → Ga_Zn–N_O(+1)", "binding_eV": {"HSE06": 0.13, "PBE0": 0.13, "r2SCAN": 0.11, "r2SCAN_in_the_large_cell": 0.11}}, {"reaction": "Ga_Zn(+1) + N_O(-1) → Ga_Zn–N_O(0)", "binding_eV": {"HSE06": 0.87, "PBE0": 0.87, "r2SCAN": 0.85, "r2SCAN_in_the_large_cell": 0.85}}], "by_fermi_level_in_HSE06": [{"fermi_level": "the valence band's top", "reaction": "Ga_Zn(+1) + N_O(+5) + 2 e⁻ → Ga_Zn–N_O(+4)", "binding_eV": {"HSE06": -2.92}}, {"fermi_level": "mid-gap", "reaction": "Ga_Zn(+1) + N_O(0) + e⁻ → Ga_Zn–N_O(0)", "binding_eV": {"HSE06": 0.24}}, {"fermi_level": "the conduction band's bottom", "reaction": "Ga_Zn(+1) + N_O(-1) → Ga_Zn–N_O(0)", "binding_eV": {"HSE06": 0.87}}], "between_neutral_defects_in_HSE06": {"binding_eV": {"HSE06": 1.73}, "with_their_carriers_in_the_crystal": ["Ga_Zn(+1)"]}, "further_apart_in_r2SCAN": {"charge": 0, "about": "Some pairings beyond nearest neighbours, on the nearest pair's kinds of site, each relaxed once at its spin, with no search. A negative energy means that it's bound more strongly.", "pairings": [{"sites_apart_Å": 3.79, "energy_above_the_nearest_pair_eV": {"r2SCAN": 0.54}}, {"sites_apart_Å": 3.85, "energy_above_the_nearest_pair_eV": {"r2SCAN": 0.56}}, {"sites_apart_Å": 4.04, "energy_above_the_nearest_pair_eV": {"r2SCAN": 0.42}}, {"sites_apart_Å": 5.02, "energy_above_the_nearest_pair_eV": {"r2SCAN": 0.54}}, {"sites_apart_Å": 5.02, "energy_above_the_nearest_pair_eV": {"r2SCAN": 0.55}}]}}, "stable_charges_in_HSE06": [4, 1, 0], "charge_transition_levels": [{"transition": "(+4/+1)", "above_valence_band_eV": {"HSE06": 0.45, "PBE0": 0.83, "r2SCAN": -0.57, "r2SCAN_in_the_large_cell": -0.69}, "below_conduction_band_in_HSE06_eV": 2.54}, {"transition": "(+1/0)", "above_valence_band_eV": {"HSE06": 1.38, "PBE0": 1.77, "r2SCAN": 0.55, "r2SCAN_in_the_large_cell": 0.54}, "below_conduction_band_in_HSE06_eV": 1.61}], "levels_of_metastable_charges_between": [{"transition": "(+4/+3)", "above_valence_band_eV": {"HSE06": 0.77, "r2SCAN": -0.11}, "below_conduction_band_in_HSE06_eV": 2.21}, {"transition": "(+3/+2)", "above_valence_band_eV": {"HSE06": 0.43}, "below_conduction_band_in_HSE06_eV": 2.55}, {"transition": "(+2/+1)", "above_valence_band_eV": {"HSE06": 0.14}, "below_conduction_band_in_HSE06_eV": 2.85}], "parts_alone": {"Ga_Zn": {"stable_charges_in_HSE06": [1], "charge_transition_levels": []}, "N_O": {"stable_charges_in_HSE06": [5, 4, 0, -1], "charge_transition_levels": [{"transition": "(+5/+4)", "above_valence_band_eV": {"HSE06": 0.19, "PBE0": 0.57, "r2SCAN": -0.74, "r2SCAN_in_the_large_cell": -0.77}, "below_conduction_band_in_HSE06_eV": 2.79}, {"transition": "(+4/0)", "above_valence_band_eV": {"HSE06": 1.05, "PBE0": 1.43, "r2SCAN": -0.01, "r2SCAN_in_the_large_cell": -0.07}, "below_conduction_band_in_HSE06_eV": 1.94}, {"transition": "(0/-1)", "above_valence_band_eV": {"HSE06": 2.12, "PBE0": 2.51, "r2SCAN": 1.29, "r2SCAN_in_the_large_cell": 1.28}, "below_conduction_band_in_HSE06_eV": 0.86}], "levels_of_metastable_charges_between": [{"transition": "(+4/+3)", "above_valence_band_eV": {"HSE06": 1.47, "PBE0": 1.85, "r2SCAN": 0.23, "r2SCAN_in_the_large_cell": 0.19}, "below_conduction_band_in_HSE06_eV": 1.51}, {"transition": "(+3/+2)", "above_valence_band_eV": {"HSE06": 1.02, "PBE0": 1.41, "r2SCAN": 0.13, "r2SCAN_in_the_large_cell": -0.02}, "below_conduction_band_in_HSE06_eV": 1.96}, {"transition": "(+2/+1)", "above_valence_band_eV": {"HSE06": 1.25}, "below_conduction_band_in_HSE06_eV": 1.73}, {"transition": "(+1/0)", "above_valence_band_eV": {"HSE06": 0.44}, "below_conduction_band_in_HSE06_eV": 2.54}]}}, "states": [{"method": "HSE06", "charge": 6, "stable_for_fermi_levels_eV": null, "net_spin_μB": 0, "structure": "One O lies between the sites, with 1 N at 1.20 Å, 3 O at 2.10 to 2.67 Å and 1 Zn at 2.41 Å. One Ga lies between the sites, with 4 O at 1.78 to 1.97 Å, 1 In at 2.63 Å and 1 Zn at 2.67 Å. One N lies 0.90 Å from a 4-fold site of O, with 2 O at 1.20 to 1.28 Å and 1 Ga at 2.11 Å. One O lies between the sites, with 1 N at 1.28 Å, 1 Ga at 1.96 Å and 1 O at 2.10 Å. A 4-fold site of O is empty, 4.19 Å from the O, 3.69 Å from the Ga and 3.30 Å from the N. A 4-fold site of O is empty, 1.45 Å from the O, 3.53 Å from the Ga and 2.60 Å from the N. A 5-fold site of Zn is empty, 1.03 Å from the O, 2.09 Å from the Ga and 1.43 Å from the N. Of the host's other atoms, these have drawn together: In–Ga from 3.63 to 3.01 Å and In–O from 3.38 to 2.11 Å.", "energy_eV": {"HSE06": -283.63}, "of_which_Kumagai_Oba_correction_eV": 4.682}, {"method": "HSE06", "charge": 5, "stable_for_fermi_levels_eV": null, "net_spin_μB": 1, "structure": "One O lies between the sites, with 1 N at 1.30 Å, 1 Zn at 1.95 Å, 1 O at 2.20 Å and 1 Ga at 2.48 Å. One Ga lies on a 5-fold site of Zn, with 5 O at 1.82 to 2.24 Å. One N lies 0.92 Å from a 4-fold site of O, with 2 O at 1.30 to 1.35 Å and 1 Ga at 1.95 Å. A 4-fold site of O is empty, 1.12 Å from the O, 4.23 Å from the Ga and 1.82 Å from the N. A 4-fold site of O is empty, 2.19 Å from the O, 4.17 Å from the Ga and 2.63 Å from the N. The two empty sites are 3.30 Å apart. Of the host's other atoms, these have drawn apart: Ga–O from 1.89 to 3.02 Å. Its largest moments, in μB, are 0.62 on N and 0.23 on O.", "energy_eV": {"HSE06": -283.534}, "of_which_Kumagai_Oba_correction_eV": 3.52}, {"method": "HSE06", "charge": 4, "stable_for_fermi_levels_eV": [0.0, 0.45], "net_spin_μB": 2, "structure": "One Ga lies 0.32 Å from a 5-fold site of Zn, with 4 O at 1.84 to 1.95 Å and 1 N at 2.13 Å. One N lies on a 4-fold site of O, with 1 O at 1.24 Å, 1 Ga at 2.13 Å and 1 In at 2.30 Å. A 4-fold site of O is empty, 4.74 Å from the Ga and 3.09 Å from the N. Those two atoms are 2.13 Å apart. Of the host's other atoms, these have drawn together: In–O from 3.38 to 2.29 Å and In–O from 3.38 to 2.28 Å. Of the host's other atoms, these have drawn apart: O–In from 2.15 to 2.93 Å. Its largest moments, in μB, are 1.23 on N and 0.50 on O.", "energy_eV": {"HSE06": -284.118}, "of_which_Kumagai_Oba_correction_eV": 1.9, "nearest_atoms": ["Ga -0.50 -0.30 2.14", "N -0.70 -0.38 0.03", "O 0.16 0.09 -0.73", "O 1.12 -1.17 1.97", "O -0.44 1.55 2.03", "O -2.12 -1.24 2.11", "O -0.37 -0.24 4.09", "Zn 1.16 0.67 -4.38", "In -2.33 -1.36 -1.26", "In -0.67 1.95 -1.60", "In 1.34 -1.57 -1.58", "In 2.95 1.71 -1.01", "O -0.46 1.58 -3.84", "O 1.13 -1.20 -3.83", "O 2.72 -0.32 -0.31", "O 1.09 2.53 -0.30", "O 2.83 1.64 -4.29", "O -2.24 0.58 -2.20", "O -0.62 -2.27 -2.20", "Ga -0.41 1.68 4.44"], "next_state_found": {"method": "HSE06", "higher_by_eV": {"HSE06": 1.11}, "net_spin_μB": 2, "structure": "One O lies between the sites, with 1 N at 1.24 Å, 1 Ga at 2.03 Å and 1 Zn at 2.31 Å. One Ga lies 0.32 Å from a 5-fold site of Zn, with 4 O at 1.80 to 2.31 Å and 1 N at 2.06 Å. One N lies 0.30 Å from a 4-fold site of O, with 1 O at 1.24 Å and 2 Ga at 2.06 to 2.17 Å. A 4-fold site of O is empty, 1.73 Å from the O, 4.30 Å from the Ga and 2.93 Å from the N. Its largest moments, in μB, are 1.14 on N and 0.56 on O."}}, {"method": "HSE06", "charge": 3, "stable_for_fermi_levels_eV": null, "net_spin_μB": 1, "structure": "One Ga lies on a 5-fold site of Zn, with 4 O at 1.88 to 2.03 Å and 1 N at 1.95 Å. One N lies 0.37 Å from a 4-fold site of O, with 1 O at 1.35 Å, 1 Ga at 1.95 Å and 1 In at 2.16 Å. A 4-fold site of O is empty, 4.60 Å from the Ga and 3.17 Å from the N. Those two atoms are 1.95 Å apart. Of the host's other atoms, these have drawn together: In–O from 3.38 to 2.34 Å and In–O from 3.38 to 2.33 Å. Of the host's other atoms, these have drawn apart: O–In from 2.15 to 2.93 Å. Its largest moments, in μB, are 0.77 on N and 0.16 on O.", "energy_eV": {"HSE06": -283.345}, "of_which_Kumagai_Oba_correction_eV": 1.11}, {"method": "HSE06", "charge": 2, "stable_for_fermi_levels_eV": null, "net_spin_μB": 0, "structure": "One O lies between the sites, with 1 N at 1.53 Å, 1 Ga at 2.00 Å and 1 In at 2.12 Å. One Ga lies 0.39 Å from a 5-fold site of Zn, with 4 O at 1.82 to 2.00 Å and 1 N at 1.91 Å. One N lies 0.45 Å from a 4-fold site of O, with 1 O at 1.53 Å and 3 Ga at 1.91 to 2.00 Å. A 4-fold site of O is empty, 1.04 Å from the O, 2.35 Å from the Ga and 2.53 Å from the N.", "energy_eV": {"HSE06": -282.918}, "of_which_Kumagai_Oba_correction_eV": 0.543}, {"method": "HSE06", "charge": 1, "stable_for_fermi_levels_eV": [0.45, 1.38], "net_spin_μB": 1, "structure": "One Ga lies on a 5-fold site of Zn, with 4 O at 1.86 to 2.30 Å and 1 N at 1.93 Å. One N lies on a 4-fold site of O, with 3 Ga at 1.93 to 1.96 Å. Those two atoms are 1.93 Å apart. Its largest moments, in μB, are 0.84 on N.", "energy_eV": {"HSE06": -282.782}, "of_which_Kumagai_Oba_correction_eV": 0.16, "nearest_atoms": ["Ga 0.83 0.48 -0.10", "N -0.83 -0.48 0.10", "O 0.87 2.31 0.20", "O 2.44 -0.40 0.21", "O 0.77 0.45 -2.01", "Ga -0.86 -2.43 -0.03", "Ga -2.54 0.47 -0.03", "O 0.87 0.50 2.20", "Zn -0.84 -0.48 2.65", "O -0.89 -2.37 2.14", "O -2.51 0.41 2.14", "O -2.51 0.45 -1.97", "O -0.87 -2.40 -1.97"], "next_state_found": {"method": "HSE06", "higher_by_eV": {"HSE06": 0.24}, "net_spin_μB": 1, "structure": "One Ga lies on a 5-fold site of Zn, with 4 O at 1.85 to 1.88 Å. One N lies on a 4-fold site of O, with 2 Ga at 1.91 Å and 1 Zn at 1.98 Å. Those two atoms are 2.61 Å apart. Its largest moments, in μB, are 0.84 on N."}}, {"method": "HSE06", "charge": 0, "stable_for_fermi_levels_eV": [1.38, 2.98], "net_spin_μB": 0, "structure": "One Ga lies on a 5-fold site of Zn, with 4 O at 1.89 to 2.01 Å and 1 N at 2.00 Å. One N lies on a 4-fold site of O, with 3 Ga at 1.89 to 2.00 Å and 1 Zn at 1.97 Å. Those two atoms are 2.00 Å apart.", "energy_eV": {"HSE06": -281.406}, "of_which_Kumagai_Oba_correction_eV": 0, "nearest_atoms": ["Ga -0.02 -0.01 -1.00", "N 0.02 0.01 1.00", "Ga -0.01 1.83 1.53", "O 0.02 1.88 -1.04", "Ga 1.58 -0.93 1.53", "O 1.64 -0.92 -1.04", "O -1.72 -0.99 -1.00", "Zn -1.62 -0.94 1.53", "O -0.08 -0.05 -3.01"], "next_state_found": {"method": "HSE06", "higher_by_eV": {"HSE06": 0.08}, "net_spin_μB": 0, "structure": "One Ga lies on a 5-fold site of Zn, with 1 N at 1.87 Å and 4 O at 1.88 to 2.42 Å. One N lies on a 4-fold site of O, with 3 Ga at 1.87 to 1.91 Å and 1 Zn at 2.14 Å. Those two atoms are 1.87 Å apart."}}], "search": {"charges_tried": [-2, -1, 0, 1, 2, 3, 4, 5, 6, 7, 8], "r2SCAN_relaxations_in_the_small_cell": 685, "r2SCAN_relaxations_in_the_main_cell": 55, "HSE06_relaxations": 29}, "host_crystal": {"lattice": "relaxed in r²SCAN", "primitive_cell_Å": ["6.6339 0.0247 0.0277", "-1.6478 2.8541 0.0000", "1.6985 0.9806 8.6079"], "atoms_Å": ["Ga 1.6543 2.8578 0.0470", "In 1.6927 2.8800 5.5759", "Ga 0.0327 1.9216 2.4968", "O 1.6350 2.8467 2.2002", "O 0.0520 1.9327 0.3436", "O 6.6606 1.9428 4.4664", "O 5.0066 0.9878 6.7130", "Zn 1.6929 0.9774 8.5639", "In 5.0097 2.8923 5.5897", "Zn 3.3403 1.9285 2.5878", "O 5.0529 2.9173 2.3209", "O 3.2680 1.8868 0.2505", "O 3.3670 1.9440 4.5695", "O 1.6662 0.9620 6.5822"], "static_permittivity_in_r2SCAN_xx_yy_zz": [9.2, 9.1, 17.2], "supercells": {"small": {"atoms": 84, "nearest_image_Å": 9.9}, "main": {"atoms": 168, "nearest_image_Å": 13.2, "matrix": [[-2, -3, 1], [0, 3, -1], [-1, -3, -1]], "k_point": [0.147, 0.187, -0.292]}, "large": {"atoms": 336, "nearest_image_Å": 17.3}}}, "notes_on_the_results": {"notes_with_values_in_HSE06_unless_they_name_another_method": ["Ga_Zn–N_O(+4) moves, in r²SCAN, by +0.37 eV in the large cell, so its energy isn't converged with the size.", "Ga_Zn–N_O(+4) fits a point charge poorly, so its correction may be off by 0.3 eV, by a rough estimate.", "N_O(+5) moves, in r²SCAN, by +0.27 eV in the large cell, so its energy isn't converged with the size.", "N_O(+5) has a charge correction of 3.1 eV, so its energy is less sure.", "N_O(+5) fits a point charge poorly, so its correction may be off by 0.3 eV, by a rough estimate.", "N_O(+4) moves, in r²SCAN, by +0.24 eV in the large cell, so its energy isn't converged with the size.", "N_O(+4) fits a point charge poorly, so its correction may be off by 0.2 eV, by a rough estimate.", "N_O(+3) has another spin within 0.1 eV, so its spin is undecided.", "N_O(+3) has more of the host's atoms off their sites than at -1, so its further carriers may be held by the rearranged host as much as by the defect.", "N_O(+3) fits a point charge poorly, so its correction may be off by 0.2 eV, by a rough estimate."]}, "run_times": ["search of many r²SCAN relaxations, four at a time, in the small cell, 14 runs (84 atoms): 394 to 4,126 s each on 16 vCPUs (AMD EPYC).", "r²SCAN relaxation, in the main cell, 61 runs: 61 to 403 s each on 8 vCPUs (AMD EPYC, Intel Xeon).", "HSE06 band edges, in the primitive cell (14 atoms): 20 s on 32 vCPUs (AMD EPYC).", "r²SCAN band edges, in the primitive cell, 2 runs (14 atoms): 8 to 75 s each on 32 vCPUs (AMD EPYC).", "HSE06 relaxation, in the main cell, 30 runs: 7 to 26 s each on one H100.", "r²SCAN relaxation, in the large cell: 64 s on 32 vCPUs (AMD EPYC).", "r²SCAN relaxation, in the large cell, 3 runs: 7 to 15 s each on one H100.", "PBE0 relaxation, in the main cell, 4 runs: 7 to 11 s each on one H100.", "PBE0 band edges, in the primitive cell (14 atoms): 19 s on 32 vCPUs (AMD EPYC)."]}